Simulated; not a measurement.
{"formula": "KHg2AlS4", "space_group": "I222", "property": "Bader charges", "method": {"name": "r²SCAN+rVV10, with Bader's analysis of the density", "program": "our DFT code", "known_error": "In our tests on over 100 crystals, our DFT code's and VASP's mean charges of an element differed by 0.01 e in the median, and by about 0.3 e at most, in perchlorates, where our DFT code's match a calculation with all the electrons."}, "notes": ["A Bader charge is not an oxidation state: in a salt it's usually smaller, and in an alloy it also counts how the atoms share the space.", "Our own script averages the atoms' charges, and gives any maximum of the density on a bond between two like atoms of a non-metal or metalloid to those atoms.", "The values leave out spin–orbit coupling.", "The remaining notes are on the crystal's structure and ground state.", "The gap in r²SCAN+rVV10 is typically 20 to 30% too narrow, by our tests."], "values": {"mean_charges_e": {"K": 0.84, "Hg": 0.54, "Al": 2.34, "S": -1.07}, "mean_basin_volumes_Å3": {"K": 21.4, "Hg": 24.8, "Al": 5.2, "S": 31.2}}, "structure": {"cell": {"a": 6.455, "b": 7.499, "c": 8.321}, "sites": [["K", "2a", 0, 0, 0], ["Hg", "4j", 0, 0.5, 0.185], ["Al", "2c", 0, 0, 0.5], ["S", "8k", 0.2003, 0.1807, 0.3469]], "relaxed_in": "r²SCAN+rVV10", "starting_structure": "a calculated one from the Alexandria database"}, "ground_state": {"method": "r²SCAN+rVV10", "program": "our DFT code", "energy_above_hull_meV_per_atom": 33, "magnetic_order": "none"}, "run_times": {"this_property": ["Our DFT code, r²SCAN+rVV10 single point with Bader charges (8 atoms, 6×6×6 k-mesh): 32 s on 4 vCPUs (Intel Xeon)."]}}